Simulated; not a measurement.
{"formula": "HfTiCu2Si4", "space_group": "P4mm", "property": "surface energy and work function", "of": {"face": "(0 0 1)", "terminations": ["2 Cu, with Si at 1.55 Å and Hf at 2.44 Å beneath it as cut", "Si, with Ti at 0.66 Å beneath it as cut"]}, "method": {"name": "r²SCAN on a slab", "program": "dft", "known_error": "In our r²SCAN tests, work functions were 0.2 eV too low on average and up to 0.7 (37 faces of 16 crystals), and five elements' mean surface energies within 21% of measurement; compounds' are untested."}, "notes": ["The surface stress is rough: in our test on one face of a metal, it went from 0.8 to 1.9 N/m with the mesh and the thickness.", "The cut breaks 30.6 Cu–Si (2.40 Å) and 30.6 Ti–Cu (2.88 Å) bonds per nm², for the two new faces together.", "The slab's two sides differ, so its energy and stress are their means, and any pair of numbers is in the order of the terminations.", "The slab is bare and stoichiometric. A learned potential (PET-OMat) chose its cut and starting positions, from which r²SCAN relaxed it, with its middle held. A reconstruction may have been missed, and no other thickness was tried.", "The values leave out spin–orbit coupling."], "structure": {"cell": {"a": 3.617, "c": 8.756}, "sites": [["Hf", "1a", 0, 0, 0], ["Ti", "1b", 0.5, 0.5, 0.4655], ["Cu", "2c", 0.5, 0, 0.7212], ["Si", "1a", 0, 0, 0.5408], ["Si", "1b", 0.5, 0.5, 0.8981], ["Si", "2c", 0.5, 0, 0.2421]], "relaxed_in": "r²SCAN", "starting_structure": "a calculated one from the Open Quantum Materials Database", "slab": {"atoms": 16, "thickness_A": 17.5, "surface_cell": {"a": 3.62, "b": 3.62, "gamma": 90.0}}}, "values": {"mean_surface_energy_J_per_m2": 2.03, "work_function_eV": [4.82, 4.11], "mean_tensile_surface_stress_averaged_over_directions_N_per_m": 2.1, "outer_atoms_move_out_from_slab_middle_A": [{"Cu": -0.06}, {"Si": -0.26}]}, "ground_state": {"method": "r²SCAN", "program": "dft", "energy_above_hull_meV_per_atom": 14, "magnetic_order": "none"}, "notes_on_the_results": {"notes": ["Another cut of this face gives 2.04 J/m², as the mean of its two sides."]}, "run_times": {"this_property": ["The learned potential PET-OMat, first guess at the structure, which DFT may not use (8 atoms): 7 s on 4 vCPUs (AMD EPYC).", "The learned potential PET-OMat, screening and relaxations of candidate slabs, 3 runs (at most 112 atoms): from 22 s (1 face) to 3.0 min (12 faces) on 16 vCPUs, summing to 4.0 min.", "r²SCAN relaxation in a fixed cell, 4 runs (cell with vacuum): from 11 s (16 atoms, 100 k-points, 5 steps) to 1.9 min (40 atoms, 32 k-points, 6 steps) on 16 vCPUs (Intel Xeon), summing to 3.4 min.", "r²SCAN single point, 2 runs (cell with vacuum): 2.0 min (24 atoms, 105 k-points) and 2.4 min (40 atoms, 66 k-points) on 16 vCPUs (Intel Xeon).", "r²SCAN single point, 5 runs: from 38 s (8 atoms, 1,800 k-points) to 3.0 min (8 atoms, 1,980 k-points) on 4 vCPUs (Intel Xeon), summing to 6.4 min.", "Together these used 3.6 vCPU-hours.", "These runs were for 4 cuts of its faces together."]}}